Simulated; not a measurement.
{"reaction": "[Zn(H₂O)₆]²⁺ + C₈H₄O₄²⁻ ⇌ [Zn(C₈H₄O₄)(H₂O)₅] + H₂O", "what": "Binding of C₈H₄O₄²⁻, to give Zn(II) with 1 × phthalate, at a net charge of 0", "ligand": {"name": "phthalate", "as_a_neutral_molecule": "C₈H₆O₄", "SMILES_without_its_movable_protons,_and_with_its_donors_numbered": "[O-:1]C(=[O:2])c1ccccc1C([O-:3])=[O:4]"}, "about": "An equilibrium in water at 25 °C and infinite dilution, of the sort that decides what wet etches, cleans and polishes dissolve and keep in solution. A complex here has one central atom, and is given in its lowest form found, with whatever number of bound waters that has. Ions and ligands are crossed to fill series, so many of these species would really precipitate, polymerise or react further, or form too slowly to be seen, and none of that is considered.", "series": ["Binding of C₈H₄O₄²⁻, to give M(II) with 1 × phthalate, at a net charge of 0", "Binding of L, with a charge of −2, to give Zn(II) with 1 × L, at a net charge of 0", "Binding of C₈H₄O₄²⁻, to give Zn(II) with n × phthalate, at a net charge of +2 − 2n"], "method": {"solvent": "There are two models of the water, both inside a continuum. The fuller one gives each solute 12 explicit outer waters, beyond any that are bound to its centre. The other has no outer waters. The continuum has no hydrogen bonds, and hydrates small or highly charged ions too weakly, so without outer waters a reaction that neutralises charge is often too favourable by many powers of ten.", "structures": "The learned potential OrbMol-v2, with a cheap continuum and corrections from DFT, searched the number of bound waters, the donors, the protons' places, the shape and the conformation. The lowest forms were then relaxed in B3LYP-D4 by PySCF, in C-PCM water with SMD's radii, with def2-SVP on H to F, def2-TZVP on heavier atoms (less the main groups' f functions), and diffuse functions on N, chalcogens and halogens. They were ranked by their free energy in ωB97M-V, the main method, less 8 kJ/mol for each bound water, which is our estimate of its gain from outer waters. The lowest was given outer waters, as were any close second and any likely form with one or two more bound waters, which may last only among outer ones. The lowest of those was then taken, by that method and the potential's vibrations, or by DFT's own where those were in doubt. It's used in every method. The model with no outer waters uses the form from which that cluster was begun, which needn't be its own lowest. Except under its clusters, a species is described below as it is with no outer waters.", "outer_waters": "The learned potential searched about 250 arrangements of the outer waters on that form, and B3LYP-D4 relaxed the whole of the likeliest cluster in which the solute keeps its protons and ligands. Its vibrations are from one-sided differences of DFT's forces, less the potential's estimate of their anharmonic error. A solute X has the chemical potential of X(H₂O)₁₂, less that of (H₂O)₁₂ at a twelfth of the liquid's concentration. One minimum so stands for the liquid's many arrangements. Bound waters may come off as it relaxes, which leaves more than 12 outer ones, and those further ones are subtracted at water's own chemical potential. The solute's conformation isn't searched again among the waters, so it may keep an inner hydrogen bond that they would really open. A free ligand, or an ion with only water's ligands, usually has the mean of two or three independent searches. Any CCSD(T) value with outer waters is ωB97M-V's, plus what CCSD(T) changes in the reaction without them, in which each proton is for this counted as H₃O⁺ less H₂O. There is none if a species has another form among the waters.", "free_energies": "All methods share the terms for nuclear motion: a rigid rotor with B3LYP-D4's unscaled harmonic vibrations, from differences of its forces, with Grimme's free-rotor entropy for modes under about 100 cm⁻¹. Small imaginary wavenumbers, which waters' nearly free turns often give, count as real. The terms include the spin's multiplicity and the symmetry number, which for a complex and its clusters is that of its donors on the nearest ideal polyhedron, halved if it's chiral and its ligand isn't. A linear complex has the whole molecule's, if that is larger. Other forms, conformers and orbital degeneracy aren't counted. Solutes are at 1 mol/L, and water is the pure liquid.", "energies": "Final energies are single points by PySCF, in the def2-TZVPD basis with density fitting, in SMD's continuum of water at 25 °C, with SMD18's radii for Br and I and at least 2 Å for each metal. Elements past Kr have def2's scalar-relativistic core potentials, and there is no other relativity, no spin–orbit coupling and no counterpoise correction. The second continuum is C-PCM, with 1.2 times the van der Waals radii (1.32 Å for H, and at least 2.4 Å for metals) and no surface tensions. The values in a vacuum are on the same structures. There most ions with two or more negative charges don't bind their last electrons, which only the basis holds in.", "water": "With outer waters, a water molecule's chemical potential is the step from (H₂O)₁₂ to (H₂O)₁₃, by the means of about 16 searches of each. Without them, it's that of one molecule in the continuum, at 55.34 mol/L.", "properties": "Charges, spins and Wiberg's bond orders are of ωB97M-V's orbitals in SMD, in intrinsic atomic orbitals that are built on the free atoms' Hartree–Fock orbitals. The frontier levels are that calculation's too, where the lowest empty one is often a diffuse state, and the dipole is about the centre of mass.", "tests": "Of 464 species that were searched again with twice the starts, 13 came out over 14 kJ/mol lower with outer waters, which is 2.5 powers of ten in a constant, and 13 as much higher. The largest fall was 25 kJ/mol. Of 925 searches of outer waters on ions that had several, 1 ended over 25 kJ/mol above their middle one, or the lower of two. Such a stray is left out, but wouldn't be noticed in a complex with a ligand, which nearly always has only one. In 189 reactions with no outer waters, ωB97M-V/def2-QZVPPD was 2.9 kJ/mol from the main method on average (4.2% of their free energies' mean size). In 189 reactions with no outer waters, ωB97M-V by Psi4 was 0.9 kJ/mol from the main method on average (1.3% of their free energies' mean size).", "runs": "The runs below include those on rival forms, whose warnings needn't apply to the forms that are used."}, "results": [{"model": "with 12 outer waters", "equation": "[Zn(H₂O)₆]²⁺ + C₈H₄O₄²⁻ ⇌ [Zn(C₈H₄O₄)(H₂O)₅] + H₂O", "known_error": "Against 553 binding constants that were measured, or follow from measured constants, ωB97M-V's values with 12 outer waters were 2.5 powers of ten off on average (50% of their mean size), with a mean error of +1.8. The other methods' average misses were: PBE0-D3(BJ) 3.3, r²SCAN-D4 2.9, CCSD(T) 2.5 (on 131). Between like-charged cases that differ only in the ion or the ligand, the 2741 changes were off by 67% of their measured mean size, and 92% of the 1754 of a power of ten or more had the right sign. Within one oxidation state, the 2708 changes were off by 67% of their measured mean size, and 92% of the 1736 of a power of ten or more had the right sign. The check of ωB97M-V, whose marks were 2 powers of ten, 50% and 85%, was missed. For the 172 with a ligand that we class, like this one, as binding by two donors, the mean error was +2.3, with a standard deviation of 1.8. For the 77 with this case's charges, the mean error was +2.1, with a standard deviation of 2.1. For the 45 with this ion, the mean error was +2.7, with a standard deviation of 2.1. For the 5 with this ligand, the mean error was +2.2, with a standard deviation of 1.7.", "scatter": "Independent searches of one solute's outer waters scatter by about 6 kJ/mol, which here is a standard deviation of about 1.3 in the value.", "log₁₀ K of binding": {"ωB97M-V": 4.7, "PBE0-D3(BJ)": 4.8, "r²SCAN-D4": 4.5}, "agreement": "The 3 methods agree in sign, and span 0.3, or 6% of ωB97M-V's value. They share the structures and the model of the water, whose errors aren't in that spread."}, {"model": "with no outer waters", "equation": "[Zn(H₂O)₆]²⁺ + C₈H₄O₄²⁻ ⇌ [Zn(C₈H₄O₄)(H₂O)₅] + H₂O", "known_error": "Against 553 binding constants that were measured, or follow from measured constants, ωB97M-V's values with no outer waters were 9.3 powers of ten off on average (185% of their mean size), with a mean error of +9.3. The other methods' average misses were: PBE0-D3(BJ) 10.0, r²SCAN-D4 10.1, LC-ωPBE-D3(BJ) 10.4, CCSD(T) 9.1 (on 188). Between like-charged cases that differ only in the ion or the ligand, the 2741 changes were off by 121% of their measured mean size, and 93% of the 1754 of a power of ten or more had the right sign. Within one oxidation state, the 2708 changes were off by 120% of their measured mean size, and 93% of the 1736 of a power of ten or more had the right sign. The check of ωB97M-V, whose marks were 2 powers of ten, 50% and 85%, was missed. For the 172 with a ligand that we class, like this one, as binding by two donors, the mean error was +9.8, with a standard deviation of 4.6. For the 77 with this case's charges, the mean error was +10.2, with a standard deviation of 3.4. For the 45 with this ion, the mean error was +8.0, with a standard deviation of 5.3. For the 5 with this ligand, the mean error was +10.5, with a standard deviation of 3.6.", "log₁₀ K of binding": {"ωB97M-V": 10.9, "PBE0-D3(BJ)": 11.6, "r²SCAN-D4": 12.2, "LC-ωPBE-D3(BJ)": 10.5}, "agreement": "The 4 methods agree in sign, and span 1.7, or 16% of ωB97M-V's value. They share the structures and the model of the water, whose errors aren't in that spread.", "in_another_continuum": {"ωB97M-V in C-PCM": 18.5}}], "free_energy's_parts_kJ_per_mol": {"ωB97M-V energy in a vacuum": -1598.0, "ωB97M-V SMD solvation": 1497.6, "B3LYP-D4 nuclear motion, with spin and symmetry": 38.3, "total with no outer waters": -62.1, "ωB97M-V change to the model with outer waters": 35.4, "total with 12 outer waters": -26.7}, "species": [{"species": "[Zn(H₂O)₆]²⁺", "spin": "singlet", "coordination_number": 6, "shape": "octahedral", "bonds_to_the_centre": [{"donor": "H₂O", "B3LYP-D4_lengths_Å": [2.12, 2.12, 2.121, 2.125, 2.128, 2.128], "ωB97M-V_bond_orders": [0.11, 0.11, 0.11, 0.11, 0.11, 0.11]}], "ωB97M-V_charges_e": {"Zn": 1.58, "H₂O, on average": 0.07}, "most_positive_proton": {"on": "O", "ωB97M-V_charge_e": 0.436, "B3LYP-D4_bond_length_Å": 0.971}, "ωB97M-V_levels_eV": {"highest filled": -12.048, "lowest empty": 0.319}, "ωB97M-V_dipole_D": 6.14, "ωB97M-V_SMD_solvation_energy_kJ_per_mol": -912.2, "B3LYP-D4_zero_point_energy_kJ_per_mol": 382.4, "B3LYP-D4_symmetric_stretch_of_the_bonds_to_the_centre_cm⁻¹": 347, "symmetry_number": 24, "searched": {"relaxations by the learned potential": 264, "constitutions ranked by DFT": 9, "forms that DFT began to relax": 6}, "other_forms": [{"form": "[Zn(H₂O)₅]²⁺", "spin": "singlet", "shape": "trigonal bipyramidal", "donors": {"H₂O": 5}, "free_energy_above_it_with_no_outer_waters_kJ_per_mol": {"ωB97M-V": 15.4, "PBE0-D3(BJ)": 12.4, "r²SCAN-D4": 18.5, "LC-ωPBE-D3(BJ)": 10.0}}], "its_clusters_with_outer_waters": [{"hydrogen_bonds_given_to_the_outer_waters": 12, "hydrogen_bonds_taken_from_them": 5, "ωB97M-V_charge_on_them_e": 0.56, "B3LYP-D4_bonds_to_the_centre_Å": {"H₂O": [2.102, 2.126, 2.15, 2.161, 2.169, 2.171]}, "ωB97M-V_chemical_potential_less_that_with_no_outer_waters_kJ_per_mol": -14.2}, {"hydrogen_bonds_given_to_the_outer_waters": 12, "hydrogen_bonds_taken_from_them": 5, "ωB97M-V_charge_on_them_e": 0.54, "B3LYP-D4_bonds_to_the_centre_Å": {"H₂O": [2.125, 2.137, 2.139, 2.141, 2.162, 2.184]}, "ωB97M-V_chemical_potential_less_that_with_no_outer_waters_kJ_per_mol": -15.3}, {"hydrogen_bonds_given_to_the_outer_waters": 11, "hydrogen_bonds_taken_from_them": 4, "ωB97M-V_charge_on_them_e": 0.56, "B3LYP-D4_bonds_to_the_centre_Å": {"H₂O": [2.119, 2.123, 2.126, 2.138, 2.162, 2.198]}, "ωB97M-V_chemical_potential_less_that_with_no_outer_waters_kJ_per_mol": -17.9}]}, {"species": "C₈H₄O₄²⁻", "spin": "singlet", "ωB97M-V_most_negative_donor's_charge_e": -0.77, "ωB97M-V_levels_eV": {"highest filled": -8.774, "lowest empty": 1.105}, "ωB97M-V_dipole_D": 17.43, "ωB97M-V_SMD_solvation_energy_kJ_per_mol": -867.9, "B3LYP-D4_zero_point_energy_kJ_per_mol": 273.7, "symmetry_number": 2, "searched": {"relaxations by the learned potential": 176, "constitutions ranked by DFT": 1, "forms that DFT began to relax": 1}, "its_clusters_with_outer_waters": [{"hydrogen_bonds_given_to_the_outer_waters": 0, "hydrogen_bonds_taken_from_them": 8, "ωB97M-V_charge_on_them_e": -0.6, "ωB97M-V_chemical_potential_less_that_with_no_outer_waters_kJ_per_mol": -38.0}, {"hydrogen_bonds_given_to_the_outer_waters": 0, "hydrogen_bonds_taken_from_them": 8, "ωB97M-V_charge_on_them_e": -0.59, "ωB97M-V_chemical_potential_less_that_with_no_outer_waters_kJ_per_mol": -31.3}, {"hydrogen_bonds_given_to_the_outer_waters": 0, "hydrogen_bonds_taken_from_them": 9, "ωB97M-V_charge_on_them_e": -0.59, "ωB97M-V_chemical_potential_less_that_with_no_outer_waters_kJ_per_mol": -35.0}]}, {"species": "[Zn(C₈H₄O₄)(H₂O)₅]", "spin": "singlet", "coordination_number": 6, "shape": "octahedral", "opposite_each_other": ["H₂O and H₂O", "H₂O and H₂O", "H₂O and carboxyl O of C₈H₄O₄"], "bonds_to_the_centre": [{"donor": "carboxyl O of C₈H₄O₄", "B3LYP-D4_lengths_Å": [2.039], "ωB97M-V_bond_orders": [0.14]}, {"donor": "H₂O", "B3LYP-D4_lengths_Å": [2.122, 2.134, 2.154, 2.157, 2.164], "ωB97M-V_bond_orders": [0.11, 0.11, 0.11, 0.11, 0.1]}], "ωB97M-V_charges_e": {"Zn": 1.56, "C₈H₄O₄": -1.65, "H₂O, on average": 0.02}, "most_positive_proton": {"on": "O", "ωB97M-V_charge_e": 0.435, "B3LYP-D4_bond_length_Å": 0.971}, "ωB97M-V_levels_eV": {"highest filled": -9.114, "lowest empty": 0.428}, "ωB97M-V_dipole_D": 19.6, "ωB97M-V_SMD_solvation_energy_kJ_per_mol": -251.6, "B3LYP-D4_zero_point_energy_kJ_per_mol": 603.9, "symmetry_number": 4, "searched": {"relaxations by the learned potential": 220, "constitutions ranked by DFT": 32, "forms that DFT began to relax": 9}, "other_forms": [{"form": "[Zn(C₈H₄O₄)(H₂O)₃]", "spin": "singlet", "shape": "trigonal bipyramidal", "donors": {"carboxyl O of C₈H₄O₄": 2, "H₂O": 3}, "free_energy_above_it_with_no_outer_waters_kJ_per_mol": {"ωB97M-V": 2.0, "PBE0-D3(BJ)": 1.1, "r²SCAN-D4": 12.5, "LC-ωPBE-D3(BJ)": -11.3}}, {"form": "[Zn(C₈H₄O₄)(H₂O)₄]", "spin": "singlet", "shape": "trigonal bipyramidal", "donors": {"carboxyl O of C₈H₄O₄": 1, "H₂O": 4}, "free_energy_above_it_with_no_outer_waters_kJ_per_mol": {"ωB97M-V": 11.7, "PBE0-D3(BJ)": 7.1, "r²SCAN-D4": 13.9, "LC-ωPBE-D3(BJ)": 3.8}}], "B3LYP-D4_harmonic_wavenumbers_cm⁻¹": "46i 28 48 65 73 88 93 104 112 115 125 130 136 139 147 182 191 197 210 226 245 261 273 297 308 334 346 367 374 377 398 406 414 419 453 530 552 565 574 577 582 593 663 693 736 774 792 811 824 834 849 902 916 950 992 1030 1057 1099 1157 1162 1189 1280 1353 1420 1436 1476 1505 1542 1568 1576 1580 1596 1604 1613 1624 1654 3181 3188 3189 3196 3197 3204 3304 3748 3750 3800 3802 3804 3823 3827", "B3LYP-D4_atoms_Å": "Zn 0.000 0.000 0.000; O 1.322 0.240 3.677; C 1.620 1.357 3.176; O 0.789 2.266 2.884; C 3.077 1.677 2.902; C 3.937 1.985 3.963; C 5.257 2.376 3.713; C 5.725 2.469 2.399; C 4.872 2.166 1.334; C 3.554 1.759 1.576; C 2.656 1.360 0.438; O 1.886 0.373 0.680; O 2.696 1.979 -0.654; H 3.567 1.931 4.990; H 5.919 2.613 4.549; H 6.756 2.774 2.202; H 5.233 2.224 0.305; O -1.953 -0.451 -0.732; O -0.743 1.832 0.770; O -0.459 -0.902 1.905; O 0.636 -1.906 -0.803; O 0.490 0.999 -1.844; H -2.411 -1.151 -0.237; H -1.975 -0.738 -1.659; H -0.249 2.031 1.614; H -1.679 1.780 1.016; H 0.132 -0.526 2.610; H -0.297 -1.858 1.917; H 0.019 -2.641 -0.649; H 1.484 -2.203 -0.434; H 1.362 1.412 -1.587; H 0.693 0.381 -2.563", "its_clusters_with_outer_waters": [{"hydrogen_bonds_given_to_the_outer_waters": 7, "hydrogen_bonds_taken_from_them": 7, "ωB97M-V_charge_on_them_e": 0.03, "B3LYP-D4_bonds_to_the_centre_Å": {"carboxyl O of C₈H₄O₄": [2.071], "H₂O": [2.069, 2.118, 2.163, 2.168, 2.217]}, "ωB97M-V_chemical_potential_less_that_with_no_outer_waters_kJ_per_mol": -24.2}], "the_first_cluster's_B3LYP-D4_atoms_Å": "Zn 0.000 0.000 0.000; O 1.599 -0.080 3.693; C 1.713 1.115 3.280; O 0.752 1.921 3.177; C 3.093 1.635 2.940; C 3.977 1.916 3.989; C 5.221 2.499 3.728; C 5.589 2.812 2.417; C 4.714 2.531 1.365; C 3.472 1.933 1.613; C 2.578 1.545 0.472; O 1.904 0.473 0.662; O 2.535 2.227 -0.577; H 3.682 1.692 5.017; H 5.901 2.714 4.556; H 6.560 3.269 2.211; H 4.999 2.755 0.335; O -1.886 -0.507 -0.684; O -0.601 1.880 0.767; O -0.362 -0.953 1.908; O 0.734 -1.983 -0.665; O 0.489 0.990 -1.866; H -2.442 -1.143 -0.181; H -1.970 -0.727 -1.647; H -0.180 1.987 1.648; H -1.579 2.002 0.906; H 0.320 -0.760 2.591; H -0.425 -1.928 1.802; H 0.128 -2.644 -0.260; H 1.612 -2.133 -0.226; H 1.296 1.501 -1.589; H 0.771 0.309 -2.519; O -2.000 -0.836 -3.381; H -1.057 -1.075 -3.520; H -2.019 0.139 -3.481; O 3.140 -1.958 0.596; H 2.884 -1.011 0.658; H 3.166 -2.233 1.542; O -3.419 -2.178 0.904; H -4.307 -2.460 0.634; H -3.540 -1.585 1.673; O 3.193 -2.249 3.354; H 2.667 -1.423 3.505; H 2.664 -2.956 3.753; O -0.975 -3.444 0.952; H -1.926 -3.191 0.940; H -0.931 -4.342 1.313; O -4.141 1.884 -1.473; H -3.314 1.915 -2.010; H -4.543 1.029 -1.691; O -3.256 2.097 1.148; H -3.627 1.929 0.250; H -3.280 1.242 1.637; O -1.556 1.345 4.703; H -0.797 1.588 4.123; H -1.189 0.596 5.222; O -1.826 1.945 -2.992; H -1.674 2.666 -3.621; H -0.954 1.762 -2.568; O -2.855 -0.138 2.743; H -1.971 -0.421 2.411; H -2.606 0.394 3.536; O 0.748 -1.331 -3.303; H 1.414 -1.736 -3.878; H 0.830 -1.766 -2.420; O -0.124 -0.863 5.686; H 0.526 -0.593 4.993; H 0.347 -0.760 6.526"}], "run_times": ["a search by a learned potential (OrbMol-v2, with a cheap continuum), with single points by B3LYP-D4 in C-PCM water in PySCF, 3 runs (3 to 22 atoms): 18 to 226 s each on 8 vCPUs (AMD EPYC).", "relaxation of the likeliest forms by B3LYP-D4 in C-PCM water, in PySCF, 2 runs (16 to 19 atoms): 53 to 412 s each on 8 vCPUs (AMD EPYC).", "a search by a learned potential (OrbMol-v2, with a cheap continuum), with single points and forces by B3LYP-D4 in C-PCM water in PySCF (19 atoms): 164 s on 8 vCPUs (AMD EPYC).", "relaxation of the likeliest forms by B3LYP-D4 in C-PCM water, in PySCF (3 atoms): 17 s on 4 vCPUs (AMD EPYC).", "vibrations by B3LYP-D4 in C-PCM water, in PySCF (3 atoms): 5 s on 4 vCPUs (AMD EPYC).", "def2-TZVPD single points in PySCF, in four functionals in SMD water, and in ωB97M-V also in C-PCM and a vacuum, 5 runs (3 to 19 atoms): 11 to 449 s each on 4 vCPUs (AMD EPYC).", "vibrations by B3LYP-D4 in C-PCM water, in PySCF, 5 runs (16 to 29 atoms): 155 to 1,339 s each on 16 vCPUs (AMD EPYC).", "a search of outer waters by a learned potential (OrbMol-v2, with a cheap continuum), 7 runs (52 to 68 atoms): 774 to 1,536 s each on 32 vCPUs (AMD EPYC).", "relaxation with outer waters by B3LYP-D4 in C-PCM water, in PySCF, 6 runs (52 to 55 atoms): 518 to 992 s each on 16 vCPUs (AMD EPYC).", "vibrations with outer waters by B3LYP-D4 in C-PCM water, in PySCF, 17 runs (52 to 68 atoms): 1,376 to 3,748 s each on 32 vCPUs (AMD EPYC, Intel Xeon).", "def2-TZVPD single points in PySCF, in three functionals in SMD water, 3 runs (55 atoms): 1,024 to 1,275 s each on 16 vCPUs (AMD EPYC, Intel Xeon).", "def2-TZVPD single points in PySCF, in three functionals in SMD water, 3 runs (52 atoms): 603 to 685 s each on 32 vCPUs (AMD EPYC).", "a search by a learned potential (OrbMol-v2, with a cheap continuum), with single points and forces by B3LYP-D4 in C-PCM water in PySCF (32 atoms): 1,053 s on 16 vCPUs (Intel Xeon).", "relaxation of the likeliest forms by B3LYP-D4 in C-PCM water, in PySCF (32 atoms): 2,004 s on 16 vCPUs (AMD EPYC).", "def2-TZVPD single points in PySCF, in four functionals in SMD water, and in ωB97M-V also in C-PCM and a vacuum, 4 runs (26 to 32 atoms): 927 to 1,633 s each on 8 vCPUs (AMD EPYC, Intel Xeon).", "vibrations by B3LYP-D4 in C-PCM water, in PySCF (32 atoms): 1,484 s on 32 vCPUs (AMD EPYC).", "relaxation with outer waters by B3LYP-D4 in C-PCM water, in PySCF (68 atoms): 889 s on 32 vCPUs (AMD EPYC).", "def2-TZVPD single points in PySCF, in three functionals in SMD water (68 atoms): 1,479 s on 60 vCPUs (Intel Xeon)."]}